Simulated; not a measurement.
{"formula": "Pt2CuAg", "space_group": "R-3m", "property": "relaxed structure and formation energy", "method": {"name": "r²SCAN", "program": "our DFT code", "known_error": "On alloys and other crystals with few anions or none in our tests, it missed measured formation enthalpies by 0.05 eV per atom and volumes by 1.5% on average. Its competing phases and elements may have used one too. Put on one zero, their energies agreed within 0.13 meV per atom in nine of ten, but about one magnetic run in fifty ended in another state."}, "notes": ["A learned potential took the relaxation's first steps, and DFT finished it. No distortion of lower symmetry was looked for, except any that an order of spins or orbitals brings, so the crystal may be unstable against one.", "The values with spin–orbit coupling rest on a further run, with no atom moved. All the others leave it out. In our tests on six compounds, our DFT code and VASP differed by 0.01 eV per atom on average in the coupling's effect on the formation energy.", "The hull is built from a list of measured and predicted phases of these elements, in the same method. Most of those were relaxed by a learned potential and then loosely by DFT, which in a few left the potential's cell as it was.", "In our tests the cohesive energies of 22 transition metals missed by 0.4 eV per atom on average, and a compound carries its elements' errors in proportion.", "The states at the Fermi level are averaged over about 0.1 eV.", "The formation energy is relative to fcc Pt, fcc Cu and fcc Ag.", "Our list of phases has no other structure of this formula, so none was compared."], "values": {"formation_energy_eV_per_atom": -0.131, "energy_above_hull_meV_per_atom": 2, "cohesive_energy_eV_per_atom": 4.66, "band_gap_eV": 0.0, "states_at_fermi_level_per_eV_per_atom": 0.38, "unenhanced_sommerfeld_coefficient_mJ_per_K2_per_mol_of_atoms": 0.9, "density_g_per_cm3": 15.73, "volume_Å3_per_atom": 14.83, "magnetic_order": "none", "formation_energy_with_spin_orbit_eV_per_atom": -0.119, "band_gap_with_spin_orbit_eV": 0.0, "states_at_fermi_level_with_spin_orbit_per_eV_per_atom": 0.4, "dimensions_of_bonding": 3, "is_polar": false, "nearest_neighbours_Å": {"Pt–Cu": 2.62, "Ag–Ag": 2.76}, "neighbours": {"Pt": "3 Cu at 2.62 Å, 6 Pt at 2.76 Å and 3 Ag at 2.89 Å [cuboctahedron]", "Cu": "6 Pt at 2.62 Å and 6 Cu at 2.76 Å [cuboctahedron]", "Ag": "6 Ag at 2.76 Å and 6 Pt at 2.89 Å [cuboctahedron]"}, "lowest_mixture_of_other_formulas": [{"formula": "PtAg", "space_group": "R-3m", "share_of_atoms": 0.5, "formation_energy_eV_per_atom": -0.082, "structure_is_from": "the Materials Project"}, {"formula": "PtCu", "space_group": "R-3m", "share_of_atoms": 0.5, "formation_energy_eV_per_atom": -0.184, "structure_is_from": "the Materials Project"}], "energy_above_that_mixture_meV_per_atom": 2}, "structure": {"cell": {"a": 2.76, "c": 26.96}, "sites": [["Pt", "6c", 0, 0, 0.256], ["Cu", "3a", 0, 0, 0], ["Ag", "3b", 0, 0, 0.5]], "relaxed_in": "r²SCAN", "before_relaxation": {"source": "a calculated one from the Alexandria database", "space_group": "R-3m", "cell": {"a": 2.795, "c": 27.099}, "sites": [["Pt", "6c", 0, 0, 0.2558], ["Cu", "3a", 0, 0, 0], ["Ag", "3b", 0, 0, 0.5]]}}, "notes_on_the_results": {"notes": ["The relaxed crystal is itself among the listed phases, one from Alexandria.", "No lower state came from starting with parallel spins. The first, coarse run had moments, which died in the relaxation."]}, "run_times": {"relaxation_and_ground_state": ["The learned potential PET-MAD, first guess at the structure, which DFT may not use (4 atoms): 13 s on 4 vCPUs (AMD EPYC).", "Our DFT code, r²SCAN single point, 4 runs (4 atoms): from 6 s (675 k-points, light settings) to 9 s (675 k-points, spin-polarised, light settings) on 4 vCPUs (AMD EPYC), summing to 30 s.", "Our DFT code, r²SCAN relaxation, 2 runs (4 atoms, 675 k-points, spin-polarised, 4 steps): 15 to 17 s each on 4 vCPUs (AMD EPYC).", "Our DFT code, r²SCAN relaxation (4 atoms, 3,456 k-points, 6 steps): 17 s on 16 vCPUs (AMD EPYC).", "Our DFT code, r²SCAN single point with band energies (4 atoms, 784 k-points, bands at 338 k-points): 16 s on 4 vCPUs (AMD EPYC).", "Our DFT code, r²SCAN single point with density of states (4 atoms, 2,646 k-points): 13 s on 4 vCPUs (AMD EPYC).", "Our DFT code, r²SCAN+SOC single point with density of states (4 atoms, 2,646 k-points): 22 s on 16 vCPUs (AMD EPYC).", "Together these used 17 vCPU-minutes."]}}